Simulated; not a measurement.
{"property": "capture of carriers at a defect's level", "host": "silicon", "formula": "Si", "space_group": "Fd-3m", "defect": "Au on a site of Si next to an interstitial Si", "symbol": "Au_Si–Si_i", "level": "(0/-1)", "method": "Every value is calculated by DFT, and not measured, in our plane-wave PAW DFT code. Each is under its method's name: the screened hybrid HSE06; DD-r²SCAN, which is r²SCAN with a share of 1/ε∞ = 0.089 of unscreened exact exchange; the middle-range hybrid HISS; or plain r²SCAN, whose gap is too narrow. The cell has 216 sites, on r²SCAN's lattice, with a shifted 2×2×2 k-mesh and smooth cutoffs centred on 330 eV (HSE06 and HISS) and 420 eV (DD-r²SCAN and r²SCAN). Each charge's start came from a search of many sites, shapes and spins in r²SCAN and HSE06, on an earlier build. HSE06 relaxed those starts. To find two states that a downhill path joins, one charge's structure is then given the other charge and relaxed. Each method relaxed both states at those spins, and followed each along the line through the minima, with closed shells kept unpolarised. Lower electronic states were searched for at both minima's structures, and not at the other points. The points take a looser SCF tolerance than the default, which moved a test's energy by under 0.2 meV. Where the carrier leaves its orbital on the defect, the difference of the two curves is extended as a straight line. Levels have Kumagai and Oba's correction (Phys. Rev. B 89, 195205), and count from that method's own band edges. Cross-sections follow Alkauskas, Yan and Van de Walle (Phys. Rev. B 90, 075202), on each method's anharmonic curves. All take HSE06's electron–phonon coupling with the bands within 26 meV of the edge, uncorrected for the cell's charge, and a point charge's Sommerfeld factor at HSE06's harmonic mean mass. That analysis is by our own code. There is no spin–orbit coupling, dispersion term, vibrational entropy or narrowing of the gap by vibrations.", "lab_check": {"result": "This kind missed most of the marks that were set before it was compared with measurements. Only its levels passed. The figures are HSE06's, mostly for Si, Ge and GaN, and no gate oxide or silicon nitride was checked.", "levels": "Passed in HSE06 and DD-r²SCAN, and missed in the other two. 55 of 57 were found, and missed by 0.13 eV on average (10% of the gap), and by up to 0.67. DD-r²SCAN's missed by 0.13, HISS's by 0.18 and r²SCAN's by 0.28. Differences within a host missed by 0.14 eV, which is 90% of their mean size, though those over 0.2 eV had the right sign in 93% of pairs. The only three in oxides (Ga₂O₃ and ZnO) were all about 0.4 eV too shallow (34 to 71% of their depth). HSE06's gaps of GaN and AlN are 8% too narrow, and the other hybrids' 5 to 16% too wide. Oxides' gaps may be further off.", "relaxation_energies": "Missed. 20 were too large by 0.17 eV on average (53% of the measured mean), as an offset and not a factor, and the other hybrids' were larger still. In GaN about 0.07 eV of that comes from how the measured ones are defined. Changes within a host were good to 28%, and those over 0.1 eV had the right sign in 96% of pairs. Ten phonon energies were 37% too low, largely as they leave out the ions beyond the cell.", "light": "Missed. All 16 energies were too low, by 0.45 eV on average (17%; DD-r²SCAN's missed by 12% and HISS's by 11%) and by up to 1.3 in ZnO, though changes over 0.2 eV within a host all had the right sign. Ten widths in GaN were within 11% on average, but their order was unreliable.", "cross_sections": "Missed badly. 30 of 44 got a value. The 16 that release under three times their relaxation energy were off by a median factor of 10, and by up to 10⁵. The other 14 were off by a median factor of about 6,000, and by up to 10¹⁰ or more, nearly all too low, as were all 7 at attractive centres.", "barriers": "Missed. The cross-sections' own had a value for only 11, which missed by 0.02 eV on average, or as much as their size. Of the 16 classical barriers on the curves, 8 were under 0.1 eV, and the rest were 0.12 to 2.3 eV. So a high barrier or a small cross-section here doesn't show that the real capture is slow."}, "known_error": "A random sample, of 69 levels of 25 defects, was repeated in HSE06 in a cell about twice as large, at one k-point. In gaps over 2 eV the levels moved by 0.3% of the gap on average, the relaxation energies by 1.5% of their mean and the barriers by 5% of theirs. In narrower gaps those were 1.3%, 7% and 27%, the last mostly in a few cases. Cross-sections typically moved under twofold, but at worst by over 10⁵ (in Ge). By the later, fuller set of those repeats, about one in nine distances between the minima, and one in seven Huang–Rhys factors, moved by 10% or more. Searching 26 crossings in all coordinates changed their barriers by about 20% of their mean, and lowered 5 by over 0.1 eV. In a small cell, VASP's HSE06 repeated 172 sums of the two relaxation energies to 0.3% of their mean in the wider gaps, and to 0.5% in the narrower. In one more it ended in another electronic state, and was 55% higher. A barrier that rests on an extended curve is rough. Searching 61 defects again, with three times the random moves, found a lower state at 7 of their 183 stable charges (4%).", "definitions": "Q is the mass-weighted distance along the straight line from the higher charge's minimum (x = 0) to the lower's (x = 1). A charge's relaxation energy is its energy at the other's structure above its own minimum. Its phonon energy is from the cell's curvature along Q about that minimum, and its Huang–Rhys factor counts the phonons in its relaxation. A barrier on the curves is the least classical energy at which the two states meet, with the carrier at its band's edge. Tunnelling or a crossing off the line can make a real activation energy far lower, and a repulsive centre's field adds to it. Marcus's is (released − λ)²/4λ, for the mean relaxation energy λ, where the two are within twofold. A capture is inverted if it releases more than the final charge's relaxation energy. Light's energies are vertical ones, between the level and that band's edge. They're given where they lie in the gap and both charges keep the carrier on the defect, and don't show that it glows. A width is at half height, for a Gaussian. It takes one vibration along the line for all those in the cell, and so is narrower than they would give wherever soft and stiff ones both take part. A cross-section is for direct capture by many phonons alone, into one final structure, and is the coefficient over √(3kT/m), with the density-of-states mass. It leaves out capture through excited or hydrogen-like states, other vibrations, Auger capture and light, so a real one can be far larger. The carrier is taken to be in its band, though many oxides trap holes by themselves. A host's atom between the sites, with an empty site beside it, has sometimes just swung aside by about 1 Å, with its bonds whole. A small v is a vacancy.", "notes_with_values_in_HSE06_unless_they_name_another_method": ["Some of these results are doubtful; see the notes after them."], "band_gap_eV": {"HSE06": 1.14, "DD-r²SCAN": 1.15, "HISS": 1.42, "r²SCAN": 0.77}, "level_above_valence_band_eV": {"HSE06": 0.64, "DD-r²SCAN": 0.6, "HISS": 0.88, "r²SCAN": 0.39}, "distance_between_the_minima_u½Å": {"HSE06": 16.33, "DD-r²SCAN": 16.44, "HISS": 16.62, "r²SCAN": 16.89}, "longest_move_of_an_atom_Å": {"HSE06": 1.11, "DD-r²SCAN": 1.11, "HISS": 1.13, "r²SCAN": 1.14}, "states": [{"charge": 0, "net_spin_μB": 1, "structure_in_HSE06": "One Si lies between the sites, with 4 Si at 2.30 to 2.96 Å and 1 Au at 2.35 Å. One Au lies between the sites, with 5 Si at 2.33 to 2.78 Å. A 4-fold site of Si is empty, 1.22 Å from the Si and 1.35 Å from the Au. Those two atoms are 2.35 Å apart.", "relaxation_is_a_rough_one_from_an_extended_curve_in": "r²SCAN", "relaxation_energy_eV": {"HSE06": 0.35, "DD-r²SCAN": 0.32, "HISS": 0.45, "r²SCAN": 0.27}, "phonon_energy_meV": {"HSE06": 7, "DD-r²SCAN": 7, "HISS": 8, "r²SCAN": 7}, "Huang_Rhys_factor": {"HSE06": 49.0, "DD-r²SCAN": 43.0, "HISS": 59.0, "r²SCAN": 38.0}}, {"charge": -1, "net_spin_μB": 0, "structure_in_HSE06": "One Si lies between the sites, with 1 Au at 2.31 Å and 9 Si at 2.51 to 3.04 Å. One Au lies 0.42 Å from a 4-fold site of Si, with 5 Si at 2.29 to 2.59 Å. Those two atoms are 2.31 Å apart.", "relaxation_energy_eV": {"HSE06": 0.37, "DD-r²SCAN": 0.41, "HISS": 0.42, "r²SCAN": 0.38}, "phonon_energy_meV": {"HSE06": 10, "DD-r²SCAN": 11, "HISS": 11, "r²SCAN": 11}, "Huang_Rhys_factor": {"HSE06": 35.0, "DD-r²SCAN": 36.0, "HISS": 40.0, "r²SCAN": 33.0}}], "electron_capture": {"reaction": "Au_Si–Si_i(0) + e⁻ → Au_Si–Si_i(-1)", "centre": "neutral", "energy_released_eV": {"HSE06": 0.5, "DD-r²SCAN": 0.55, "HISS": 0.54, "r²SCAN": 0.38}, "barrier_on_the_curves_eV": {"HSE06": 0.06, "DD-r²SCAN": 0.07, "HISS": 0.04, "r²SCAN": 0.0}, "Marcus's_barrier_eV": {"HSE06": 0.01, "DD-r²SCAN": 0.02, "HISS": 0.01, "r²SCAN": 0.0}, "emitted_light_eV": {"HSE06": 0.14, "DD-r²SCAN": 0.14, "HISS": 0.12}, "its_width_at_0_K_eV": {"HSE06": 0.07, "DD-r²SCAN": 0.06, "HISS": 0.07}, "absorbed_light_that_frees_the_carrier_eV": {"HSE06": 0.86, "DD-r²SCAN": 0.86, "HISS": 0.99}, "no_cross_section": "No usable electron–phonon coupling was obtained."}, "hole_capture": {"reaction": "Au_Si–Si_i(-1) + h⁺ → Au_Si–Si_i(0)", "centre": "attractive", "energy_released_eV": {"HSE06": 0.64, "DD-r²SCAN": 0.6, "HISS": 0.88, "r²SCAN": 0.39}, "barrier_on_the_curves_eV": {"HSE06": "not found, as the level stops moving", "DD-r²SCAN": "not found, as the level stops moving", "HISS": "not found, as the level stops moving", "r²SCAN": "not found, as too few points count"}, "Marcus's_barrier_eV": {"HSE06": 0.05, "DD-r²SCAN": 0.04, "HISS": 0.11, "r²SCAN": 0.0}, "emitted_light_eV": {"HSE06": 0.28, "DD-r²SCAN": 0.29, "HISS": 0.44}, "absorbed_light_that_frees_the_carrier_eV": {"HSE06": 1.0, "DD-r²SCAN": 1.01, "HISS": 1.3, "r²SCAN": 0.77}, "no_cross_section": "The curves give none."}, "agreement_between_methods": {"the_level_lies": {"in the gap's upper half": "HSE06, DD-r²SCAN, HISS and r²SCAN"}, "the_electron's_capture_is": {"inverted": "HSE06, DD-r²SCAN, HISS and r²SCAN"}, "the_hole's_capture_is": {"inverted": "HSE06, DD-r²SCAN, HISS and r²SCAN"}, "range_of_λ_among_the_hybrids_as_percent_of_its_mean": 20}, "atoms_in_HSE06": {"orbital_that_takes_the_carrier": "By Löwdin's projections at x = 0.5 and one k-point, which can make like atoms differ, it has 29% on Si1 (mostly p) and 15% on Si3 (mostly p), and 8% on the half of the atoms that is furthest from the defect.", "bonds_and_near_distances_that_change_most_Å_from_0_to_-1": ["Si2–Au1 3.858 → 2.594", "Si6–Au1 2.779 → 3.617", "Si9–Si1 3.091 → 2.636", "Si8–Si1 3.090 → 2.637", "Si7–Si1 2.960 → 2.636", "Si2–Si1 2.301 → 2.513"], "columns": "atom | place at x = 0, in Å from the defect's middle | move to x = 1, in Å | moments at x = 0 and 1, in μB", "nearest_atoms": ["Au1 | 0.08 -0.85 0.85 | -0.64 0.64 -0.64 | 0.06 0.00", "Si1 | 0.26 0.80 -0.80 | 0.51 0.32 -0.32 | 0.20 0.00", "Si2 | -1.79 1.53 -1.53 | 0.09 -0.10 0.10 | 0.04 0.00", "Si3 | -2.00 -1.59 1.59 | 0.11 0.06 -0.06 | 0.12 0.00", "Si4 | 1.12 -1.33 -1.54 | -0.03 -0.02 0.10 | 0.03 0.00", "Si5 | 1.12 1.54 1.33 | -0.04 -0.10 0.02 | 0.03 0.00", "Si6 | -0.38 -2.79 2.79 | 0.01 0.03 -0.03 | 0.02 0.00", "Si7 | -0.36 2.85 -2.85 | 0.02 -0.04 0.04 | 0.02 0.00", "Si8 | 2.46 0.06 -2.85 | 0.01 -0.05 0.04 | 0.02 0.00", "Si9 | 2.46 2.85 -0.06 | 0.00 -0.04 0.05 | 0.02 0.00"]}, "curves_in_HSE06": {"columns": "x | Q in u½Å | the cell's energy in eV above its own minimum, of Au_Si–Si_i(0) | of Au_Si–Si_i(-1). Brackets mark a point that the curve leaves out, as one charge's electrons are changing their state there or before it, and a dash one that wasn't obtained.", "points": ["-1.08 | -17.56 | 2.375 | –", "-0.81 | -13.15 | 1.345 | –", "-0.54 | -8.79 | 0.618 | (1.261)", "-0.27 | -4.41 | 0.144 | 0.701", "0.00 | 0.00 | 0.000 | 0.365", "0.10 | 1.63 | 0.016 | 0.293", "0.20 | 3.27 | 0.058 | 0.242", "0.30 | 4.90 | 0.118 | 0.208", "0.40 | 6.53 | 0.187 | 0.187", "0.50 | 8.16 | 0.254 | 0.169", "0.60 | 9.80 | 0.308 | 0.147", "0.70 | 11.43 | 0.342 | 0.114", "0.80 | 13.06 | 0.354 | 0.069", "0.90 | 14.69 | 0.351 | 0.023", "1.00 | 16.33 | (0.351) | 0.000", "1.27 | 20.67 | (0.679) | 0.400", "1.31 | 21.44 | (0.879) | 0.615", "1.43 | 23.31 | (1.691) | 1.457", "1.52 | 24.88 | – | 2.686"]}, "host_crystal": {"primitive_cell_Å": ["0.0000 2.7221 -2.7221", "-2.7221 -2.7221 0.0000", "0.0000 2.7221 2.7221"], "supercell_matrix": [[-3, -6, -3], [-3, 0, 3], [-3, 0, -3]], "nearest_image_Å": 16.3, "means_over_directions_in_HSE06": {"optical_permittivity": 11.22, "static_permittivity": 11.2}, "masses_of_one_band_and_valley_in_HSE06": {"electron": {"density_of_states": 0.32, "harmonic_mean": 0.26}, "hole": {"density_of_states": 0.57, "harmonic_mean": 0.22}}}, "notes_on_the_results": {"notes_with_values_in_HSE06_unless_they_name_another_method": ["This Au_Si–Si_i(0) lies 0.29 eV above the lowest that was found at that charge, and so is metastable. The level between the two charges' lowest states is at 0.93 eV from the valence band's edge.", "In Au_Si–Si_i(0), Au has left its site.", "Au_Si–Si_i(0) is never the lowest charge if another defect of the same atoms counts at +1 (a negative U), by at least 0.01 eV: +1 and -1 are equal at 0.94 eV from the valence band's edge.", "In HSE06, DD-r²SCAN and HISS the level stops moving along the line before it reaches the valence band. An excited state, which an extended curve may follow, or other motions could still take it there, so this doesn't show that holes are captured slowly.", "In HSE06 and DD-r²SCAN the curves leave out one or more points at or between the minima, from where the energy or slope breaks from their trend, so barriers beyond that are less sure.", "In HSE06, DD-r²SCAN, HISS and r²SCAN an atom moves by over 0.6 Å, so one straight vibration describes the change only roughly."]}, "run_times": ["HSE06 relaxation and search for lower electronic states in our DFT code, 4 runs (217 atoms): 28 to 49 s each on one H100.", "HSE06 in our DFT code: both charges' relaxations, the points of both curves, and the searches for lower electronic states (217 atoms): 480 s on one H100.", "HSE06 relaxation of the perfect supercell, and band edges in the primitive cell, in our DFT code (216 atoms): 14 s on one H100.", "HSE06 electron–phonon couplings with the band edges in our DFT code (217 atoms): 258 s on one H100.", "DD-r²SCAN in our DFT code: both charges' relaxations, the points of both curves, and the searches for lower electronic states (217 atoms): 837 s on one H100.", "DD-r²SCAN relaxation of the perfect supercell, and band edges in the primitive cell, in our DFT code (216 atoms): 18 s on one H100.", "HISS in our DFT code: both charges' relaxations, the points of both curves, and the searches for lower electronic states (217 atoms): 465 s on one H100.", "HISS relaxation of the perfect supercell, and band edges in the primitive cell, in our DFT code (216 atoms): 37 s on one H200.", "r²SCAN in our DFT code: both charges' relaxations, the points of both curves, and the searches for lower electronic states (217 atoms): 12,381 s on 32 vCPUs (Intel Xeon).", "r²SCAN relaxation of the perfect supercell, and band edges in the primitive cell, in our DFT code (216 atoms): 38 s on 32 vCPUs (AMD EPYC)."]}